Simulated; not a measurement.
{"formula": "Zr3Co", "space_group": "Cmcm", "property": "plasma frequency and Fermi velocity", "method": {"name": "r²SCAN", "program": "The DFT code and BoltzTraP2 26.3.1", "known_error": "In our tests on 28 metals, its plasma frequencies missed the measured ones by 13% in the median and were mostly too high, most of all in the magnets Fe and FeSn, at 1.7 and 2.6 times the measured."}, "notes": ["BoltzTraP2 interpolated the bands from 800 irreducible k-points. The sums over the Fermi surface are at 300 K, without spin–orbit coupling. The plasma frequency is Drude's, unscreened. All electrons are taken to have one mean free path λ, which isn't calculated. Correlations that make electrons heavier are left out.", "These are the figures of the magnetic order that is given, and can change much with that order.", "The remaining notes are on the crystal's structure and ground state.", "r²SCAN puts the magnetic metals Cr, Fe and Co too low in energy beside many of their compounds, so one that has been made can seem unstable, most of all where that element is among its competing phases.", "r²SCAN can give a metal moments that are too large, or that the real one lacks, and can choose the wrong order."], "caution": "The crystal's structure or ground state is in some doubt; see the notes after the results.", "values": {"plasma_frequency_eV": 1.99, "rms_fermi_velocity_1e5_m_per_s": 1.77, "resistivity_times_mean_free_path_1e-16_ohm_m2": 24.3, "lowest_plasma_frequency_eV": 1.5, "highest_plasma_frequency_eV": 2.55, "resistivity_times_mean_free_path_along_best_axis_1e-16_ohm_m2": 16.0, "resistivity_times_mean_free_path_along_worst_axis_1e-16_ohm_m2": 39.8}, "structure": {"cell": {"a": 3.201, "b": 10.822, "c": 9.206}, "sites": [["Zr", "4c", 0, 0.0831, 0.25], ["Zr", "8f", 0, 0.3666, 0.0557], ["Co", "4c", 0, 0.7746, 0.25]], "relaxed_in": "r²SCAN", "starting_structure": "a measured one from the Crystallography Open Database"}, "ground_state": {"method": "r²SCAN", "program": "dft", "energy_above_hull_meV_per_atom": 24, "magnetic_order": "antiferromagnetic"}, "notes_on_the_results": {"notes": ["The plasma frequency is 2.55 eV along a, 1.79 along c and 1.50 along b, with a root mean square of 1.99.", "The resistivity times λ is 16.0 × 10⁻¹⁶ Ω m² along a, 27.6 along c and 39.8 along b, with a harmonic mean of 24.3.", "The remaining notes are on the crystal's structure and ground state.", "Learned potentials relaxed some other structures of this formula and put them higher, and DFT didn't calculate them, so one may still be lower."]}, "run_times": {"this_property": ["r²SCAN single point with band energies, 13 runs (16 atoms, 320 k-points, spin-polarised): from 70 s (bands at 56 k-points) to 3.4 min (bands at 296 k-points) on 16 vCPUs, summing to 31 min.", "BoltzTraP2, band interpolation and Boltzmann transport, 4 runs (16 atoms): from 4 s (30 bands, 56 irreducible k-points) to 9 s (32 bands, 800 irreducible k-points) on 4 vCPUs (Intel Xeon), summing to 22 s.", "Together these used 8.3 vCPU-hours."]}}